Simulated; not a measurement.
{"formula": "Zr2NiP", "space_group": "P2_1/m", "property": "phonon-limited electrical resistivity", "method": {"name": "Harmonic phonons and their coupling to the electrons by linear response in r²SCAN, without spin–orbit coupling, and then the Boltzmann equation, whose result our own script scales to the converged plasma energy", "program": "dft", "known_error": "In our tests it gave 0.35 to 1.6 times the measured resistivities of 37 compounds, and typically 0.85 times."}, "notes": ["The mesh of phonons stands for a supercell 13 Å wide. The electrons' smearing of 0.4 eV, with which the phonons were calculated, can hide a weak charge-density wave. For the sums over the Fermi surface, the phonons and their coupling were interpolated onto a much denser mesh.", "The resistivity that is given without an axis is the inverse of the conductivity's mean over directions, the mean free path is a mean too, and the plasma energy a root mean square.", "In our tests on 20 superconductors, λ in r²SCAN was typically 1.5 times the value inferred from experiment."], "caution": "Some of these results are doubtful; see the notes after them.", "values": {"resistivity_300K_microohm_cm": 44, "principal_resistivity_300K_microohm_cm": [24, 56, 100], "directions_of_principal_resistivity": ["along b", "at 20° to a", "along c"], "resistivity_rise_300K_percent_per_K": 0.37, "resistivity_77K_microohm_cm": 5.8, "resistivity_of_8nm_wire_along_best_of_three_axes_300K_microohm_cm": 32, "current_weighted_mean_free_path_300K_nm": 4.5, "drude_lifetime_300K_fs": 12, "electronic_thermal_conductivity_by_wiedemann_franz_300K_W_per_m_K": 17, "plasma_energy_eV": 3.1, "principal_plasma_energy_eV": [2.0, 2.7, 4.2], "directions_of_principal_plasma_energy": ["along c", "at 20° to a", "along b"], "root_mean_square_fermi_speed_1e6_m_per_s": 0.33, "states_of_both_spins_at_fermi_level_per_eV_per_atom": 0.56, "electron_phonon_coupling_lambda": 0.36, "transport_electron_phonon_coupling": 0.37, "phonon_energy_below_which_half_of_the_transport_coupling_lies_meV": 19, "phonon_energy_below_which_half_of_the_resistivity_at_77K_lies_meV": 18}, "structure": {"cell": {"a": 5.246, "b": 3.629, "c": 7.472, "beta": 110.1}, "sites": [["Zr", "2e", 0.2152, 0.25, 0.4245], ["Zr", "2e", 0.7203, 0.25, 0.9309], ["Ni", "2e", 0.1487, 0.25, 0.7914], ["P", "2e", 0.6436, 0.25, 0.2889]], "relaxed_in": "r²SCAN", "starting_structure": "a calculated one from the Materials Project"}, "ground_state": {"method": "r²SCAN", "program": "dft", "energy_above_hull_meV_per_atom": 0, "magnetic_order": "none"}, "notes_on_the_results": {"notes": ["The density of states is averaged over much less than 0.1 eV, and a mean over that range differs from it.", "In μΩ cm, the resistivity is 1207 times the transport coupling, λ_tr, over the square of the plasma energy in eV, times 0.94 for how fully 300 K excites the phonons, and times 0.98 for the rest: the current favours the states that scatter least, and the bands change within kT of the Fermi level. The rise with temperature and the value at 77 K are by Ziman's formula, which at 77 K lay 10 to 80% above the full Boltzmann equation in our tests.", "The wire is a square one along b, the best of three directions at right angles, whose walls scatter every electron diffusely. Wires in other directions may differ: in our two tests on cubic metals, they gave up to 7% more in NiAl, and about twice as much in ReO₃.", "The mean free path isn't scaled to the converged plasma energy, and its convergence with the mesh for the Fermi surface wasn't checked. With an eighth of the points on the mesh for the Fermi surface, the resistivity comes out within 1%, and the wire's differs by under 1%. The full mesh's density of states is within 3% of the converged one. The phonons' own mesh wasn't refined. At q = (0, 0, 0.5), q = (0, 0.5, 0.5), q = (0.5, 0, 0), q = (0.5, 0, −0.5), q = (0.5, 0.5, 0) and q = (0.5, 0.5, −0.5) in the reciprocal axes of the cell that is given, where a distortion would double the primitive cell, the phonons are merely interpolated, so an instability there could be missed."]}, "run_times": {"this_property": ["r²SCAN single point (8 atoms, 80 k-points): 7 s on 4 vCPUs (AMD EPYC).", "r²SCAN single point (8 atoms, 672 k-points): 7 s on 16 vCPUs (AMD EPYC).", "r²SCAN relaxation (8 atoms, 270 k-points, 4 steps): 7 s on 16 vCPUs (AMD EPYC).", "r²SCAN DFPT electron–phonon coupling with its ground state, Boltzmann resistivity and Eliashberg equations (8 atoms, 324 k-points, 12-point q-mesh, 6,144-point fine k- and q-mesh): 85 min on 60 vCPUs (Intel Xeon).", "Together these used 85 vCPU-hours."]}}